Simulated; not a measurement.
{"material": "amorphous Co₈₀P₂₀", "nominal_atomic_percent": {"Co": 80, "P": 20}, "how_its_cells_were_made": "The learned potential PET-OMat-S 1.0 cooled 4 melts of about 100 atoms (starting temperature 1500 to 1600 K) at 17 to 18 K/ps, with its pressure corrected to DFT's, to 45% of their starting temperature, and then to 300 K in a few ps. VASP, in r²SCAN at one k-point, with collinear spin from a ferromagnetic start, then relaxed each glass's atoms and volume at 0 K. So fast a quench leaves more disorder than a real glass has, and the composition may really crystallise or unmix.", "cell": "Number 1 of 4. One cell's values scatter about the glass's.", "atoms_in_the_cell": {"Co": 80, "P": 20}, "structure": {"method": "A learned potential's quench, relaxed in r²SCAN by VASP.", "cubic_cell_side_angstrom": 10.302, "positions_angstrom": {"Co": [[3.98, 3.43, 8.02], [4.1, 6.69, 4.9], [6.25, 2.35, 5.27], [0.28, 2.22, 0.17], [5.94, 2.53, 9.53], [3.84, 2.78, 4.96], [3.8, 7.29, 0.69], [4.68, 9.44, 7.02], [7.9, 9.42, 2.01], [3.28, 3.07, 2.45], [7.98, 3.96, 8.9], [10.05, 10.08, 0.85], [6.73, 10.24, 5.98], [9.12, 1.3, 2.48], [10.08, 0.48, 8.56], [6.64, 6.26, 4.75], [5.17, 4.38, 3.55], [9.78, 7.56, 0.04], [7.79, 7.08, 1.3], [3.73, 1.28, 8.97], [5.74, 8.52, 4.67], [1.81, 6.79, 9.26], [0.54, 4.56, 10.23], [5.03, 7.74, 8.83], [4.4, 1.26, 0.87], [6.89, 8.91, 7.98], [7.52, 6.92, 9.12], [4.49, 4.94, 1.02], [3.67, 5.89, 7.56], [7.02, 0.52, 3.66], [1.65, 4.49, 8.13], [5.72, 7.03, 6.75], [5.06, 1.43, 7.06], [7.6, 1.39, 7.82], [5.14, 1.86, 3.17], [8.02, 5.3, 2.89], [2.05, 0.53, 0.22], [5.74, 0.15, 9.23], [8.4, 1.75, 9.98], [10.13, 5.94, 1.92], [5.69, 5.16, 8.74], [6.02, 8.75, 0.55], [1.12, 8.5, 7.17], [5.27, 4.65, 6.06], [2.53, 4.74, 3.96], [1.63, 7.13, 3.4], [1.88, 2.53, 6.58], [1.45, 2.23, 4.08], [9.88, 8.19, 2.36], [9.33, 3.4, 4.01], [7.88, 7.98, 6.01], [9.98, 3.0, 8.08], [2.37, 0.25, 7.45], [0.94, 3.68, 2.18], [4.67, 0.26, 4.78], [9.23, 8.37, 8.17], [9.0, 3.51, 1.37], [6.81, 1.01, 1.16], [9.73, 5.7, 8.44], [0.97, 9.87, 3.24], [7.24, 2.91, 2.81], [1.62, 8.31, 1.12], [6.91, 4.62, 0.7], [1.74, 6.42, 5.86], [8.22, 3.41, 6.4], [5.66, 7.16, 2.61], [5.36, 9.8, 2.49], [8.98, 9.45, 4.3], [2.77, 8.91, 5.3], [9.58, 6.84, 4.49], [3.02, 8.98, 9.2], [2.12, 5.59, 1.32], [8.07, 9.67, 9.88], [7.62, 5.66, 7.0], [3.54, 8.46, 3.07], [3.09, 0.59, 2.82], [0.53, 0.32, 5.8], [2.66, 3.14, 0.08], [8.54, 1.33, 5.17], [10.25, 4.78, 6.19]], "P": [[0.42, 5.08, 3.88], [6.29, 3.32, 7.51], [8.85, 10.04, 6.78], [3.7, 9.45, 0.96], [0.64, 8.5, 4.93], [7.75, 7.68, 3.51], [1.61, 2.07, 8.68], [7.26, 4.22, 4.62], [5.85, 6.54, 0.32], [0.8, 9.0, 9.35], [3.73, 6.11, 2.76], [8.85, 5.48, 0.17], [1.15, 1.46, 2.04], [3.16, 7.88, 7.23], [3.25, 5.15, 9.58], [9.81, 6.93, 6.66], [10.2, 2.53, 5.82], [2.9, 4.46, 6.11], [5.51, 3.1, 1.38], [2.69, 0.88, 5.31]]}}, "density": {"method": "The volume that VASP's r²SCAN gave after the learned potential's quench.", "known_error": "Against 31 measured amorphous metals it was 3% high on average, and its root-mean-square error in a change was 9%.", "g_per_cm3": 8.1}}